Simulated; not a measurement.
{"formula": "La6Pt3C", "space_group": "P2_1/c", "property": "plasma frequency and Fermi velocity", "method": {"name": "r²SCAN", "program": "The DFT code and BoltzTraP2 26.3.1", "known_error": "In our tests on 28 metals, its plasma frequencies missed the measured ones by 13% in the median and were mostly too high, most of all in the magnets Fe and FeSn, at 1.7 and 2.6 times the measured."}, "notes": ["BoltzTraP2 interpolated the bands from 16167 irreducible k-points. The sums over the Fermi surface are at 300 K, without spin–orbit coupling. The plasma frequency is Drude's, unscreened. All electrons are taken to have one mean free path λ, which isn't calculated. Correlations that make electrons heavier are left out."], "values": {"plasma_frequency_eV": 1.64, "rms_fermi_velocity_1e5_m_per_s": 1.84, "resistivity_times_mean_free_path_1e-16_ohm_m2": 36.7, "lowest_plasma_frequency_eV": 1.32, "highest_plasma_frequency_eV": 1.8, "resistivity_times_mean_free_path_along_best_axis_1e-16_ohm_m2": 31.8, "resistivity_times_mean_free_path_along_worst_axis_1e-16_ohm_m2": 49.5}, "structure": {"cell": {"a": 6.998, "b": 7.586, "c": 12.545, "beta": 122.6}, "sites": [["La", "4e", 0.1301, 0.0514, 0.2657], ["La", "4e", 0.2725, 0.6695, 0.0759], ["La", "4e", 0.4024, 0.1946, 0.0633], ["Pt", "2a", 0, 0, 0], ["Pt", "4e", 0.3063, 0.0984, 0.7624], ["C", "2d", 0.5, 0, 0.5]], "relaxed_in": "r²SCAN", "starting_structure": "a calculated one from the Alexandria database"}, "ground_state": {"method": "r²SCAN", "program": "dft", "energy_above_hull_meV_per_atom": 55, "magnetic_order": "none"}, "notes_on_the_results": {"notes": ["The plasma frequency is 1.80 eV at 13° from [10−1], 1.77 at 23° from [101] and 1.32 along b, with a root mean square of 1.64. On their own k-mesh, these sums have 0.86 states per eV and atom at the Fermi level.", "The resistivity times λ is 31.8 × 10⁻¹⁶ Ω m² normal to the ab plane, 33.2 along a and 49.5 along b, with a harmonic mean of 36.7."]}, "run_times": {"this_property": ["r²SCAN single point with band energies, 44 runs (20 atoms, 90 k-points): from 42 s (bands at 45 k-points) to 5.9 min (bands at 735 k-points) on 16 vCPUs (Intel Xeon), summing to 2.1 h.", "BoltzTraP2, band interpolation and Boltzmann transport, 5 runs (20 atoms): from 3 s (11 bands, 45 irreducible k-points) to 21 s (12 bands, 2,061 irreducible k-points) on 4 vCPUs (AMD EPYC), summing to 36 s.", "BoltzTraP2, band interpolation and Boltzmann transport, 2 runs (20 atoms, 12 bands): 63 s (5,844 irreducible k-points) and 13 min (16,167 irreducible k-points) on 32 vCPUs.", "Together these used 41 vCPU-hours."]}}